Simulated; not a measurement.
{"subject": "A step of wet etching: the Si–H bond of Si(SiH₃)₃–H, attacked in water by HOCl, as an oxidant, with 3 further water molecules", "context": "The cluster is a free molecule that stands for one site of silicon, with no lattice to hold it. The etchant is met in hypochlorite baths. Clusters and etchants are crossed systematically, so this needn't be a workable etch, and one step's rate isn't a film's etch rate.", "cluster_smiles": "[SiH3][Si:1]([SiH3])([SiH3])[H:2]", "etchant_smiles": "[OH:3][Cl:4]", "numbered_atoms": "1 is the centre, 2 leaves it, and 3 or an atom like it attacks, and parts from 4. Protons on N, O, S and halogens are free to move, so the names are of the starting forms.", "total_charge": 0, "method": {"search": "A learned potential (OrbMol-v2), with a correction for the solvent that we fitted to DFT, searched at random for the complexes, intermediates and saddles, with protons passing directly or by way of the other molecules. It kept only paths on which the named etchant breaks the named bond, though a water may bind the centre too, and which leave the cluster's other bonds whole. So an attack by another of the molecules, on another bond or on a capping group may be faster. Most of that search ran on a quicker network that we taught to copy the potential, which then refined the lowest. A further search sought only a 1,2-shift, in which the oxidant's O binds one end of the bond, and the other end moves on to it as the oxidant splits. All structures are closed shells, so no path by way of radicals, or of the solid's own electrons and holes, was searched.", "structures_and_vibrations": "B3LYP-D4 in PySCF, in a C-PCM continuum of water with SMD's radii (but at least 2 Å for metals), then converged the lowest candidates, followed each saddle downhill to both its ends by relaxations in short steps, and gave the vibrations, by differences of its forces. Its basis is def2-SVP on H to F, and def2-TZVP on heavier atoms without the main groups' f functions, with diffuse functions on N, chalcogens and halogens. Every structure, vibration and energy here is from DFT or beyond. ", "energies": "Final energies are single points by PySCF, in the def2-TZVPD basis with density fitting, in SMD's continuum of water at 25 °C, with SMD18's radii for Br and I and at least 2 Å for each metal. Elements past Kr have def2's scalar-relativistic core potentials, and there is no other relativity, no spin–orbit coupling and no counterpoise correction. The second continuum is C-PCM, with 1.2 times the van der Waals radii (1.32 Å for H, and at least 2.4 Å for metals) and no surface tensions. The values in a vacuum are on the same structures. There most ions with two or more negative charges don't bind their last electrons, which only the basis holds in. CCSD(T) is a composite estimate of its basis limit in a vacuum, with ωB97M-V's solvation energy added: Hartree–Fock in quadruple zeta, MP2's correlation extrapolated from triple and quadruple zeta (both by PySCF), and Psi4's DLPNO-CCSD(T) less its local MP2 in triple zeta, with its normal cut-offs, but for a tight one on pairs and looser ones on triples. The bases are jun-cc-pV(n+d)Z for H, B to F and Al to Cl, cc-pwCVnZ for the d block, and aug-cc-pwCVnZ less its highest diffuse shell for the heavier p block, with core potentials from Cu on. The d block's outer cores and the heavier p block's d shells are correlated, and other cores are frozen. On 14 small reactions of ours, the local approximation was 0.014 eV (0.6% of their mean size) from canonical CCSD(T) on average, and at most 0.04 eV (3%), and bound every complex a little too weakly.", "charges_and_bond_orders": "Charges, Wiberg's bond orders (both in intrinsic atomic orbitals) and frontier levels are ωB97M-V's in SMD. Atoms are numbered by their lines in that point's own structure, and angles are in degrees.", "free_energies": "A free energy adds to each method's energy the zero-point and thermal terms of a rigid rotor and harmonic oscillator, with Grimme's free-rotor entropy for soft modes, at 1 mol/L. Each state is the lowest arrangement that was found for it, with no symmetry number or entropy of conformers, so values are for one bond. Changes of conformer and of hydrogen bonds, the moves of protons away from an intermediate's centre or within the reactants' and products' complexes, and a metal's uptake of water are all taken to be fast.", "barriers_and_rates": "The barrier is the largest rise in free energy along the path, from the separate reactants, their complex, or any intermediate that is reached before that rise's top. B3LYP-D4, with estimated thermal terms, judges which minima off the path are so reached. But where such a minimum seemed deep enough to raise the barrier, and its way in lay within about 30 kJ/mol of that top, ωB97M-V at 25 °C settles it for all methods. Every method's barrier is along the path that is lowest by ωB97M-V, which needn't be its own lowest. Rates are Eyring's, with no tunnelling or recrossing. The continuum is that of pure water at 25 °C at every temperature, which is a rough stand-in for a hot or concentrated bath, and its own entropy is counted in the energy. Bringing molecules together costs a gas's entropy here, so a barrier from the separate reactants probably grows too fast with temperature, by roughly 15 kJ/mol in 100 K, and these rates give no reliable activation energy."}, "known_errors": "These calculations missed their check against measurements, in every method. On 31 measured rates of molecules in water, ωB97M-V's barriers are 13 kJ/mol (17%) off on average, which is over a hundredfold in rate. It orders 49 of 53 clearly different pairs of molecules' rates rightly, but its differences are about as far off as the measured ones are large. Against 19 etch rates of Si, Ge and their compounds, each taken as one site's barrier, it's 27 kJ/mol (30%) off, and orders only 16 of 21 clear pairs rightly, so it doesn't predict selectivities. Its 22 activation energies are 30 kJ/mol (51%) too low on average. No molecule tested an oxidation, fluoride's attack on Si, or any bond of Si or Ge but Si–O, and nothing tested HfO₂, ZrO₂, a low-k film or any III–V compound but AlN. For Si–Si and Si–H bonds, ωB97M-V's barriers are 4 kJ/mol (5%) off on average against five etch rates of silicon, in baths with no oxidant. The products' complex is the lowest oxidised form that was found, which may lie further steps beyond the last saddle. The search sought only the transfer of the oxidant's O, and not of its Cl, which may be much faster. In our own tests, three new searches in place of the one, with an earlier and less thorough way of following them up, moved 102 barriers by 4 kJ/mol (6%) on average, 13 of them by over 10, and by at most 26. Converging and vibrating the structures again in a triple-zeta basis on every atom moved 21 smaller cases' barriers by 1.2 kJ/mol (1.4%) on average, and by at most 4. The forces leave out the grid's response. Adding it, on a finer grid, moved 34 structures' free energies by 0.3 kJ/mol on average (0.4% of a typical barrier), and by at most 3.", "separate_reactants": {"about": "The zero of every level is the cluster alone at 1 mol/L, and the etchant together with its waters at 1 mol/L, each in the continuum.", "cluster": {"centre": "Si2", "centre's_charge": -0.0, "centre's_neighbours": [{"atoms": "Si2–H8", "group": "H, which leaves", "length_ang": 1.491, "bond_order": 0.96, "charge": -0.09}, {"atoms": "Si2–Si1", "group": "SiH₃", "length_ang": 2.346, "bond_order": 1.0, "charge": 0.41, "angle_from_the_leaving_atom": 109}, {"atoms": "Si2–Si3", "group": "SiH₃", "length_ang": 2.346, "bond_order": 1.0, "charge": 0.41, "angle_from_the_leaving_atom": 109}, {"atoms": "Si2–Si4", "group": "SiH₃", "length_ang": 2.346, "bond_order": 1.0, "charge": 0.41, "angle_from_the_leaving_atom": 109}], "highest_filled_eV": -9.767, "lowest_empty_eV": 1.078}, "etchant_with_its_waters": {"molecules": "HOCl + 3 H₂O", "highest_filled_eV": -10.397}}, "mechanism": "oxidation in one step", "lowest_path_found": [{"point": "the reactants' complex", "molecules": "Si₄H₁₀ + HOCl + 3 H₂O", "free_energy_at_25_C_kJ_per_mol": {"ωB97M-V": 28.2, "PBE0-D3(BJ)": 30.6, "r²SCAN-D4": 30.7, "LC-ωPBE-D3(BJ)": 28.4, "CCSD(T)": 32.6, "ωB97M-V in C-PCM": 33.2}, "energy_without_thermal_terms_by_ωB97M-V_kJ_per_mol": -25.0, "centre": "Si2", "centre's_charge": -0.0, "centre's_neighbours": [{"atoms": "Si2–H5", "group": "H, which leaves", "length_ang": 1.493, "bond_order": 0.96, "charge": -0.1}, {"atoms": "Si2–Si1", "group": "SiH₃", "length_ang": 2.351, "bond_order": 1.0, "charge": 0.42, "angle_from_the_leaving_atom": 108}, {"atoms": "Si2–Si3", "group": "SiH₃", "length_ang": 2.344, "bond_order": 1.0, "charge": 0.41, "angle_from_the_leaving_atom": 107}, {"atoms": "Si2–Si4", "group": "SiH₃", "length_ang": 2.351, "bond_order": 0.99, "charge": 0.42, "angle_from_the_leaving_atom": 108}]}, {"point": "saddle 1", "what": "Between the two ends of its descents, Si2–O6 forms, H5–O6 forms, Si2–H5 breaks, O6–Cl7 breaks and H26 moves from O6 to O10.", "unstable_mode_per_cm": "440i", "that_mode_mostly_changes": ["H5–O6", "O6–Cl7"], "free_energy_at_25_C_kJ_per_mol": {"ωB97M-V": 142.3, "PBE0-D3(BJ)": 113.5, "r²SCAN-D4": 84.2, "LC-ωPBE-D3(BJ)": 163.5, "CCSD(T)": 137.8, "ωB97M-V in C-PCM": 154.9}, "energy_without_thermal_terms_by_ωB97M-V_kJ_per_mol": 97.0, "centre": "Si2", "centre's_charge": 0.34, "centre's_neighbours": [{"atoms": "Si2–H5", "group": "H, which leaves", "length_ang": 1.568, "bond_order": 0.63, "charge": -0.08}, {"atoms": "Si2–Si1", "group": "SiH₃", "length_ang": 2.349, "bond_order": 0.96, "charge": 0.34, "angle_from_the_leaving_atom": 122}, {"atoms": "Si2–Si3", "group": "SiH₃", "length_ang": 2.35, "bond_order": 0.95, "charge": 0.36, "angle_from_the_leaving_atom": 124}, {"atoms": "Si2–Si4", "group": "SiH₃", "length_ang": 2.424, "bond_order": 0.84, "charge": 0.29, "angle_from_the_leaving_atom": 83}, {"atoms": "Si2–O6", "group": "O(Cl)", "length_ang": 1.813, "bond_order": 0.43, "charge": -0.67, "hydrogen_bonds_accepted": 1, "angle_from_the_leaving_atom": 63}], "other_changing_bonds": [{"atoms": "H5–O6", "length_ang": 1.788, "bond_order": 0.18}, {"atoms": "O6–Cl7", "length_ang": 1.98, "bond_order": 0.71}, {"atoms": "O6–H26", "length_ang": 1.533, "bond_order": 0.18}, {"atoms": "O10–H26", "length_ang": 1.034, "bond_order": 0.64}]}, {"point": "the products' complex", "molecules": "Si₄H₁₀O + Cl⁻ + H₃O⁺ + 2 H₂O", "free_energy_at_25_C_kJ_per_mol": {"ωB97M-V": -311.1, "PBE0-D3(BJ)": -317.3, "r²SCAN-D4": -317.4, "LC-ωPBE-D3(BJ)": -316.5, "CCSD(T)": -309.5, "ωB97M-V in C-PCM": -304.3}, "energy_without_thermal_terms_by_ωB97M-V_kJ_per_mol": -375.1, "centre": "Si2", "centre's_charge": 0.48, "centre's_neighbours": [{"atoms": "Si2–H5", "group": "H(O), which leaves", "length_ang": 2.302, "bond_order": 0, "charge": 0.36}, {"atoms": "Si2–Si1", "group": "SiH₃", "length_ang": 2.355, "bond_order": 0.96, "charge": 0.36}, {"atoms": "Si2–Si3", "group": "SiH₃", "length_ang": 2.353, "bond_order": 0.96, "charge": 0.38}, {"atoms": "Si2–Si4", "group": "SiH₃", "length_ang": 2.349, "bond_order": 0.98, "charge": 0.39}, {"atoms": "Si2–O6", "group": "OH", "length_ang": 1.689, "bond_order": 0.72, "charge": -0.86, "hydrogen_bonds_accepted": 1}]}], "barrier": {"at_25_C_kJ_per_mol": {"ωB97M-V": 142.3, "PBE0-D3(BJ)": 113.5, "r²SCAN-D4": 84.2, "LC-ωPBE-D3(BJ)": 163.5, "CCSD(T)": 137.8, "ωB97M-V in C-PCM": 154.9}, "range_over_the_methods_kJ_per_mol": 79.3, "that_range_as_percent_of_ωB97M-V's_barrier": 56, "by_ωB97M-V_it_runs": "from the separate reactants to saddle 1", "its_parts_by_ωB97M-V_kJ_per_mol": {"energy_in_a_vacuum": 142.9, "the_continuum": -45.8, "zero_point_energy": -4.5, "thermal_enthalpy": 3.0, "minus_T_times_entropy": 46.8}, "the_same_rise_by_the_structures'_B3LYP-D4_kJ_per_mol": 114.8}, "rates": [{"celsius": 25, "barrier_by_ωB97M-V_kJ_per_mol": 142.3, "log10_of_the_rate_per_second_with_1_mol_per_L_of_etchant": {"ωB97M-V": -12.1, "PBE0-D3(BJ)": -7.1, "r²SCAN-D4": -2.0, "LC-ωPBE-D3(BJ)": -15.9, "CCSD(T)": -11.3, "ωB97M-V in C-PCM": -14.3}, "log10_of_the_dilute_rate_constant_from_the_separate_reactants_by_ωB97M-V_L_per_mol_s": -12.1}, {"celsius": 80, "barrier_by_ωB97M-V_kJ_per_mol": 151.7, "log10_of_the_rate_per_second_with_1_mol_per_L_of_etchant": {"ωB97M-V": -9.6, "PBE0-D3(BJ)": -5.3, "r²SCAN-D4": -1.0, "LC-ωPBE-D3(BJ)": -12.7, "CCSD(T)": -8.9, "ωB97M-V in C-PCM": -11.4}}], "rival_saddles": [{"between_the_same_states_as": "saddle 1", "point": "saddle 2", "what": "Between the two ends of its descents, Si2–O6 forms, H5–O6 forms, Si2–H5 breaks, O6–Cl7 breaks, H20 moves from O9 to O8 and H23 moves from O6 to O9.", "unstable_mode_per_cm": "740i", "that_mode_mostly_changes": ["H5–O6", "Si2–H5"], "free_energy_at_25_C_kJ_per_mol": {"ωB97M-V": 146.9, "PBE0-D3(BJ)": 110.0, "r²SCAN-D4": 79.5, "LC-ωPBE-D3(BJ)": 170.2, "CCSD(T)": 126.6, "ωB97M-V in C-PCM": 152.8}, "energy_without_thermal_terms_by_ωB97M-V_kJ_per_mol": 101.5, "centre": "Si2", "centre's_charge": 0.02, "centre's_neighbours": [{"atoms": "Si2–H5", "group": "H, which leaves", "length_ang": 1.627, "bond_order": 0.59, "charge": 0.04}, {"atoms": "Si2–Si1", "group": "SiH₃", "length_ang": 2.346, "bond_order": 0.99, "charge": 0.43, "angle_from_the_leaving_atom": 104}, {"atoms": "Si2–Si3", "group": "SiH₃", "length_ang": 2.348, "bond_order": 0.98, "charge": 0.44, "angle_from_the_leaving_atom": 102}, {"atoms": "Si2–Si4", "group": "SiH₃", "length_ang": 2.346, "bond_order": 0.99, "charge": 0.42, "angle_from_the_leaving_atom": 107}, {"atoms": "Si2–O6", "group": "OH(Cl)", "length_ang": 2.927, "bond_order": 0.11, "charge": -0.52, "hydrogen_bonds_accepted": 1, "angle_from_the_leaving_atom": 6}], "other_changing_bonds": [{"atoms": "H5–O6", "length_ang": 1.321, "bond_order": 0.32}, {"atoms": "O6–Cl7", "length_ang": 2.041, "bond_order": 0.63}, {"atoms": "O6–H23", "length_ang": 1.022, "bond_order": 0.68}]}], "net_reaction": {"about": "That bond's reaction with the neutral reagent, between separate molecules in the continuum with no explicit water, each at 1 mol/L but for water, which is pure. The path's own products may differ from these, as by taking up water. Against eight measured equilibria, ωB97M-V's net reactions are 28 kJ/mol (109%) too favourable for the four in which HF replaces a borate's OH, and 6 (47%) off on average for the rest.", "smiles": "OCl + [SiH3][SiH]([SiH3])[SiH3] >> Cl + O[Si]([SiH3])([SiH3])[SiH3]", "free_energy_at_25_C_kJ_per_mol": {"ωB97M-V": -306.9, "PBE0-D3(BJ)": -302.2, "r²SCAN-D4": -306.1, "LC-ωPBE-D3(BJ)": -311.6, "CCSD(T)": -311.2, "ωB97M-V in C-PCM": -307.2}, "energy_without_thermal_terms_by_ωB97M-V_kJ_per_mol": -312.9}, "starts_in_the_search": 11984, "doubts": ["Some of these results are doubtful; see the notes after them."], "series": ["Si–H, with H or SiH₃ on the centre, in which what changes is the number of SiH₃ groups on the centre", "Si–H, with OH or SiH₃ on the centre, in which what changes is the number of SiH₃ groups on the centre", "Si–H, with F or SiH₃ on the centre, in which what changes is the number of SiH₃ groups on the centre", "Si–H, with SiH₃ or GeH₃ on the centre, in which what changes is the number of GeH₃ groups on the centre", "M–H with three M′H₃ groups, in which what changes is the elements M and M′", "Si–H, with SiH₃ or OSiH₃ on the centre, in which what changes is the number of OSiH₃ groups on the centre", "Si(SiH₃)₃–H with each etchant"], "structures_ang": {"the separate cluster": ["Si -0.854 -2.035 -0.219", "Si -0.554 0.232 0.304", "Si -0.176 1.452 -1.663", "Si 1.281 0.477 1.745", "H 0.366 -2.557 -0.890", "H -1.093 -2.835 1.012", "H -2.010 -2.222 -1.136", "H -1.780 0.748 0.977", "H 1.048 0.942 -2.337", "H 0.017 2.896 -1.365", "H -1.322 1.314 -2.602", "H 1.491 1.907 2.096", "H 1.077 -0.292 3.001", "H 2.510 -0.028 1.078"], "the reactants' complex": ["Si 0.240 -0.435 2.955", "Si 0.294 -2.007 1.207", "Si -1.578 -1.737 -0.178", "Si 2.272 -1.892 -0.058", "H 0.209 -3.370 1.809", "O 0.964 1.063 0.119", "Cl 2.240 2.117 0.520", "O -1.864 2.220 -2.259", "O 0.517 0.898 -2.677", "O -1.177 2.459 0.350", "H -0.742 0.645 2.679", "H 1.573 0.180 3.179", "H -0.173 -1.104 4.220", "H -1.559 -2.725 -1.291", "H -1.600 -0.375 -0.764", "H -2.835 -1.933 0.594", "H 2.013 -1.370 -1.423", "H 3.291 -1.032 0.597", "H 2.852 -3.256 -0.201", "H 0.112 1.620 0.261", "H -1.855 3.053 -2.754", "H -1.035 1.750 -2.522", "H 0.775 0.850 -1.733", "H 0.421 -0.027 -2.953", "H -1.533 2.424 -0.578", "H -1.822 1.985 0.899"], "saddle 1": ["Si -0.152 -0.235 -1.801", "Si -1.139 -0.236 0.331", "Si -3.432 0.274 0.302", "Si -1.388 -2.642 0.472", "H -0.292 -0.434 1.636", "O -0.453 1.261 1.091", "Cl -0.796 3.055 0.327", "O 2.733 -1.230 0.880", "O 2.915 2.443 -1.042", "O 2.112 1.270 1.113", "H 0.285 1.103 -2.288", "H 1.053 -1.116 -1.810", "H -1.110 -0.794 -2.795", "H -3.783 1.624 -0.218", "H -3.990 0.172 1.681", "H -4.145 -0.730 -0.537", "H -2.162 -3.046 1.685", "H -0.053 -3.302 0.595", "H -2.072 -3.277 -0.697", "H 2.430 1.748 0.267", "H 2.074 -1.764 1.355", "H 2.633 -1.493 -0.050", "H 3.046 3.398 -0.921", "H 2.231 2.370 -1.728", "H 2.378 0.287 1.028", "H 1.079 1.294 1.126"], "the products' complex": ["Si 2.105 -0.530 0.414", "Si -0.081 -0.427 1.285", "Si 0.007 -0.052 3.606", "Si -1.210 -2.437 0.842", "H -0.580 1.713 0.600", "O -0.966 0.790 0.519", "Cl 0.355 3.486 0.631", "O -0.018 2.967 -2.401", "O -1.339 0.816 -2.046", "O -0.167 -1.223 -3.101", "H 2.071 -0.558 -1.073", "H 2.767 -1.773 0.895", "H 2.924 0.634 0.843", "H 0.703 1.225 3.916", "H 0.755 -1.168 4.245", "H -1.361 0.001 4.189", "H -0.479 -3.554 1.496", "H -2.597 -2.394 1.376", "H -1.276 -2.703 -0.620", "H -0.795 1.666 -2.274", "H 0.849 2.823 -2.813", "H 0.178 3.209 -1.457", "H -1.259 0.729 -1.036", "H -0.867 0.008 -2.462", "H 0.780 -1.207 -2.883", "H -0.500 -2.038 -2.691"], "saddle 2": ["Si -2.214 2.279 0.029", "Si -1.426 0.085 0.293", "Si -3.055 -1.580 0.000", "Si -0.089 -0.204 2.199", "H -0.475 -0.145 -1.007", "O 0.415 -0.046 -1.978", "Cl 1.629 -0.090 -3.618", "O 3.426 -0.161 0.473", "O 1.883 1.738 -0.717", "O 1.881 -2.161 -0.636", "H -2.907 2.416 -1.277", "H -1.067 3.222 0.083", "H -3.164 2.600 1.126", "H -3.746 -1.387 -1.300", "H -2.415 -2.919 0.029", "H -4.047 -1.486 1.103", "H 0.926 0.874 2.281", "H -0.971 -0.134 3.394", "H 0.583 -1.526 2.168", "H 2.466 1.130 -0.192", "H 2.924 -0.945 0.141", "H 3.371 -0.214 1.439", "H 0.952 0.691 -1.514", "H 1.398 2.266 -0.064", "H 1.355 -1.569 -1.210", "H 2.367 -2.736 -1.245"]}, "notes_on_the_results": {"doubts": ["By r²SCAN-D4 and CCSD(T), saddle 2 is lower than saddle 1, so their own lowest path would cross that one."]}, "run_times": ["search by a learned potential (OrbMol-v2) plus a model of solvation, 2 runs (26 atoms): 396 to 783 s each on 32 vCPUs (AMD EPYC).", "convergence of saddles, with the descents to their ends, by B3LYP-D4 in C-PCM water, in PySCF, 2 runs (26 atoms): 768 to 1,134 s each on 8 vCPUs (AMD EPYC).", "relaxation of the lowest candidates by B3LYP-D4 in C-PCM water, in PySCF, 2 runs (26 atoms): 344 to 384 s each on 8 vCPUs (AMD EPYC, Intel Xeon).", "vibrations by B3LYP-D4 in C-PCM water, in PySCF, 6 runs (14 to 26 atoms): 98 to 1,081 s each on 16 vCPUs (AMD EPYC, Intel Xeon).", "def2-TZVPD single points in PySCF, in four functionals in SMD water, and in ωB97M-V also in C-PCM and a vacuum, 9 runs (2 to 26 atoms): 9 to 864 s each on 4 vCPUs (AMD EPYC).", "search by a learned potential (OrbMol-v2) plus a model of solvation, 4 runs (12 to 15 atoms): 21 to 254 s each on 16 vCPUs (AMD EPYC).", "relaxation of the lowest candidates by B3LYP-D4 in C-PCM water, in PySCF, 5 runs (2 to 15 atoms): 16 to 115 s each on 4 vCPUs (AMD EPYC).", "vibrations by B3LYP-D4 in C-PCM water, in PySCF, 3 runs (2 to 12 atoms): 7 to 210 s each on 4 vCPUs (AMD EPYC).", "search by a learned potential (OrbMol-v2) plus a model of solvation, 2 runs (2 to 3 atoms): 9 to 51 s each on 4 vCPUs (AMD EPYC)."]}